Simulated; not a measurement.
{"material": "amorphous Zn₄₆Mg₂₈Hf₂₁In₅ oxide", "family": "amorphous oxide semiconductors", "design": {"base": "Zn", "second": "In", "second_percent": 5, "third": "Mg", "third_percent": 28, "fourth": "Hf", "fourth_percent": 21}, "nominal_atomic_percent": {"Hf": 9.4, "In": 2.24, "Mg": 12.53, "O": 55.26, "Zn": 20.58}, "method": "The learned potential PET-MAD-S 1.6 cooled 6 melts of about 100 atoms (starting temperature 3500 to 4300 K) at 78 to 95 K/ps, with its pressure corrected to DFT's, to 45% of their starting temperature, and then to 300 K in a few ps. r²SCAN+rVV10 then relaxed each glass's atoms and volume at 0 K. Springs kept the hot anions from pairing. So fast a quench leaves more disorder than a real glass has, and the composition may really crystallise or unmix. VASP then calculated the cells in r²SCAN+rVV10 at one k-point, without spin. A cell counts as relaxed if no force is over 0.15 eV/Å. A learned potential proposes how the ions follow a strain or a field, and directions in which it slides are pinned. That can leave one cell's modulus a fifth too high. The moduli are Voigt's averages, an upper bound. Neighbours are counted within 1.32 times the cation's usual distance to its three nearest anions, and their means are over the cations. The mean bond length averages each kind of bond's median. The formation energy is from the elements' crystals and molecules, whose runs had their own cutoff and k-meshes, with no correction. The electrons' responses are plain r²SCAN's. The spectrum is of independent electrons on a finer mesh, with the empty bands raised by HSE06's shift. Tauc's line is fitted where α is 30,000 to 200,000 per cm, and no gap is given where it ends well below the cells' lowest transitions. The index is at 633 nm, from ε∞ in a finite field, with that spectrum's dispersion.", "check_against_measurements": {"summary": "Against measurements on dense films and bulk glasses of oxides and oxynitrides, this method's mean error, and its root-mean-square error in a change, were: density 1% low and 5% (45 cases); Young's modulus 18% low and 21% (29 cases); index 1% high and 3% (34 cases); dielectric constant κ 3% low and 37% (76 cases); Tauc gap 13% low and 23% (31 cases, and 1 with no value). Over amorphous materials of all sorts, they were 1% high and 2% for 50 bond lengths, and 1% high and 13% for 53 coordination numbers. No formation energy or thermal conductivity was compared.", "properties": {"density": {"bar": "met", "least_change_taken_as_resolved": "12%"}, "Young's modulus": {"bar": "missed, with an error in a change of 21% (23% among films), against a bar of 11% and 64% for predicting no change", "least_change_taken_as_resolved": "26%"}, "refractive index": {"bar": "missed, with an error in a change of 4.1% among films, against a bar of 3.5% and 19% for predicting no change", "least_change_taken_as_resolved": "7%"}, "dielectric constant κ": {"bar": "missed, with an error in a change of 37% (45% among films), against a bar of 15% and 90% for predicting no change", "least_change_taken_as_resolved": "57%"}, "mean bond length": {"bar": "missed, with an error in a change of 2.7% among films, against a bar of 2% and 22% for predicting no change", "least_change_taken_as_resolved": "4%"}, "mean coordination number": {"bar": "missed, with an error in a change of 13% (15% among films), against a bar of 10% and 69% for predicting no change", "least_change_taken_as_resolved": "17%"}}}, "density_g_per_cm3": {"mean": 6.055, "standard_error": 0.065, "cells": 6}, "youngs_modulus_gpa": {"mean": 106.418, "standard_error": 5.892, "cells": 6}, "refractive_index": {"mean": 1.94, "standard_error": 0.009, "cells": 4}, "static_dielectric_constant": {"mean": 13.805, "standard_error": 0.299, "cells": 4}, "mean_coordination": {"mean": 4.836, "standard_error": 0.038, "cells": 6}, "mean_bond_length_angstrom": {"mean": 2.036, "standard_error": 0.003, "cells": 6}, "formation_energy_ev_per_atom": {"mean": -2.471, "standard_error": 0.014, "cells": 6}, "reuss_lower_bound_on_youngs_modulus_gpa": 86.881, "neighbours": {"Hf": {"O": {"number": 5.946, "median_distance_angstrom": 2.091}}, "In": {"O": {"number": 5.5, "median_distance_angstrom": 2.15}}, "Mg": {"O": {"number": 4.96, "median_distance_angstrom": 2.037}}, "O": {"Hf": {"number": 1.006, "median_distance_angstrom": 2.091}, "In": {"number": 0.233, "median_distance_angstrom": 2.15}, "Mg": {"number": 1.124, "median_distance_angstrom": 2.037}, "Zn": {"number": 1.553, "median_distance_angstrom": 1.982}}, "Zn": {"O": {"number": 4.179, "median_distance_angstrom": 1.982}}}, "notes_on_the_results": {"remarks": ["HSE06's highest filled and lowest empty levels at Γ, which may be a defect's, lie 3.75, 3.25, 3.56, 3.38 eV apart in the cells. It puts the six levels on each side of the gap 1.22 eV further apart, on average, than r²SCAN does.", "No Tauc gap is given, since the fitted line ends below the cells' lowest transitions.", "The cells' own indices are 1.967, 1.928, 1.929, 1.938, and those cells' mean density is 6.047 g/cm³."]}, "run_times": ["melt and quench on the learned potential PET-MAD-S 1.6 (with VASP's single points, to correct its pressure), 6 runs (96 to 103 atoms): 2,488 to 3,713 s each on 16 vCPUs (AMD EPYC).", "r²SCAN+rVV10 relaxation in VASP, 6 runs (96 to 103 atoms): 841 to 1,948 s each on 16 vCPUs (AMD EPYC, Intel Xeon).", "r²SCAN response to a field in VASP, 4 runs (98 to 103 atoms): 982 to 2,093 s each on 16 vCPUs (AMD EPYC, Intel Xeon).", "r²SCAN+rVV10 force constants in VASP, 4 runs (98 to 103 atoms): 1,333 to 2,052 s each on 16 vCPUs (AMD EPYC, Intel Xeon).", "r²SCAN+rVV10 elastic constants in VASP, 6 runs (96 to 103 atoms): 2,328 to 3,596 s each on 16 vCPUs (AMD EPYC, Intel Xeon).", "HSE06 levels in VASP, 4 runs (98 to 103 atoms): 169 to 333 s each on 16 vCPUs (AMD EPYC, Intel Xeon).", "r²SCAN optical spectrum in VASP, 4 runs (98 to 103 atoms): 1,111 to 1,311 s each on 16 vCPUs (AMD EPYC, Intel Xeon)."]}